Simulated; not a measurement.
{"material": "SrPd2Bi2", "space_group": "P4/nmm (129)", "method": "Plane-wave PAW DFT in our DFT code, on a perfect, fully ordered crystal, which may really be disordered, or stable only at another pressure or temperature. The main method, r²SCAN, relaxed it at 0 K within its space group, and searched its primitive cell for a lower electronic or magnetic state. Its Fermi surface is in r²SCAN, PBEsol, LAK (the meta-GGA of Lebeda, Aschebrock and Kümmel), HSE06 and r²SCAN with spin–orbit coupling, all from that structure and any moments, with no further search. Spin–orbit coupling is left out unless it's named. The interpolated bands were cut into sheets at a row of energies, for a thermal mean at 295 K, and Chambers's formula was summed over the electrons' semiclassical orbits on them, without magnetic breakdown. Except in any section on phonons, the scattering isn't calculated. Every state is assumed to have either the same mean free path λ or the same relaxation time, whose size then cancels from the weak-field Hall coefficient. In r²SCAN, PBEsol, LAK and HSE06 the sheets are the program's coarser ones, since the run with the usual ones failed. The Hall tensors for assumed scattering in r²SCAN, PBEsol, LAK and HSE06, at 295 K, and any bands' parts of them, come instead from further runs, in which our own code summed the weak-field limit of Chambers's formula over the sheets' triangles, with no orbits. Those sheets were cut at the usual accuracy.", "definitions": "The Hall tensor R is that of E = (R B) × J, and is negative for electrons. Its mean is a third of its trace. The Hall density is 1/|eR|, from that mean, and counts the carriers only for a single round pocket. ρλ is the resistivity times an equal path, and its mean is that of the mean conductivity. The Hall mobility is the size of the mean R over the mean resistivity, so in an anisotropic metal it mixes directions. It's left out where the anisotropy is extreme, or puts it above the mobility for every choice of axes. The ballistic conductance is per area of the named plane. x lies along a, y in the plane of a and b, and z at right angles to both.", "tests": "Our tests, as shares of a Hall tensor's largest component (or of 0.5e-10 m³/C, if that is more), for assumed scattering: in the main method, finer meshes and sheets moved about 4,000 metals' tensors at 0 K by a median 0.3%, about one in 100 by over 10%, and the worst by 56%. Our own sum over the triangles stands in for the orbits where the usual sheets failed, where ρλ differs over tenfold between directions, or where the tensors at 0 and 295 K lie very far apart. In PBEsol, VASP with BoltzTraP2 repeated 131 cells of up to 8 atoms within a median 2.5% for equal paths and 5% for equal times, though a tenth were over about 20% off, and the worst 73%. The finer settings moved the mean transverse magnetoresistance at 100 T nm by a median 0.3% of itself and up to 20%, where it's over 0.001%. HSE06's k-mesh is twice as coarse as the others', and neither it nor the phonons' meshes were tested.", "lab_check": "Our Hall coefficients missed their lab check, which was fixed beforehand for equal paths. In 15 nonmagnetic compounds at room temperature, two of them silicides and none an aluminide, the main method's differed from the measured ones by a median 59%, with one sign wrong, and 5 of 14 elements' signs were wrong too. For equal times the compounds' differed by 57%, with no sign wrong. With the phonons' own scattering they differed by 39%, with no sign wrong, in the 14 that gave a value. Most of the measurements are of films or were read off figures, and three doubtful ones were left out. Other studies of three of our worst misses, which we looked for only afterwards, differ from those used by up to tenfold and lie nearer to ours, so these figures may overstate our errors up to twofold.", "doubts": ["Dispersion may matter to its structure, and was left out, so any weakly bound layers or chains may lie too far apart.", "Some of these results are doubtful; see the notes after them."], "with_the_phonons'_scattering": "Its phonons weren't calculated, so its stability is unchecked too.", "Hall_coefficient_at_295_K_for_assumed_scattering_1e-10_m3_C": {"r²SCAN": {"equal_mean_free_paths": {"field along a": 3.11, "field along c": 1.28, "mean": 2.5}, "equal_relaxation_times": {"field along a": 5.56, "field along c": -1.01, "mean": 3.37}}, "PBEsol": {"equal_mean_free_paths": {"field along a": 3.54, "field along c": 1.71, "mean": 2.93}, "equal_relaxation_times": {"field along a": 5.74, "field along c": -0.836, "mean": 3.55}}, "LAK": {"equal_mean_free_paths": {"field along a": 3.34, "field along c": 1.12, "mean": 2.6}, "equal_relaxation_times": {"field along a": 4.6, "field along c": -0.87, "mean": 2.77}}, "HSE06": {"equal_mean_free_paths": {"field along a": 3.78, "field along c": 1.38, "mean": 2.98}, "equal_relaxation_times": {"field along a": 3.36, "field along c": -0.552, "mean": 2.06}}, "r²SCAN with spin–orbit coupling": {"equal_mean_free_paths": {"field along a": 0.743, "field along c": -0.147, "mean": 0.446}, "equal_relaxation_times": {"field along a": 7.19, "field along c": -1.84, "mean": 4.18}}}, "its_mean_for_equal_paths": {"sign": "All 5 methods with a value have it positive, though they share that assumption.", "range_across_methods_1e-10_m3_C": 2.53, "as_percent_of_their_mean_size": 110.0}, "from_that_mean": {"r²SCAN": {"sign": "as of holes", "Hall_density_1e22_per_cm3": 2.5, "Hall_density_per_atom": 0.639, "Hall_mobility_for_each_nm_of_path_cm2_V_s": 1.28}, "PBEsol": {"sign": "as of holes", "Hall_density_1e22_per_cm3": 2.13, "Hall_density_per_atom": 0.545, "Hall_mobility_for_each_nm_of_path_cm2_V_s": 1.53}, "LAK": {"sign": "as of holes", "Hall_density_1e22_per_cm3": 2.4, "Hall_density_per_atom": 0.613, "Hall_mobility_for_each_nm_of_path_cm2_V_s": 1.32}, "HSE06": {"sign": "as of holes", "Hall_density_1e22_per_cm3": 2.09, "Hall_density_per_atom": 0.535, "Hall_mobility_for_each_nm_of_path_cm2_V_s": 1.51}, "r²SCAN with spin–orbit coupling": {"sign": "as of holes", "Hall_density_1e22_per_cm3": 14.0, "Hall_density_per_atom": 3.58, "Hall_mobility_for_each_nm_of_path_cm2_V_s": 0.201}}, "by_band_in_r²SCAN_for_equal_paths": {"about": "The bands near the Fermi level, upwards in energy, but for those with next to no part. Two that a screw axis sticks together on a face of the zone count as one.", "bands": [{"percent_of_the_conductivity": 62.5, "part_of_the_mean_Hall_coefficient_1e-10_m3_C": 4.46}, {"percent_of_the_conductivity": 37.5, "part_of_the_mean_Hall_coefficient_1e-10_m3_C": -1.97}]}, "magnetoresistance": {"about": "The rise of the resistivity in a field, in % and to no finer than 0.001, for equal paths. It depends only on the field times the path. A mean is over fields and currents along x, y and z. These values have no lab check.", "transverse_mean": {"r²SCAN": {"100 T nm": 3.4, "1000 T nm": 75.0}, "PBEsol": {"100 T nm": 3.4, "1000 T nm": 67.0}, "LAK": {"100 T nm": 3.4, "1000 T nm": 77.0}, "HSE06": {"100 T nm": 3.4, "1000 T nm": 79.0}, "r²SCAN with spin–orbit coupling": {"100 T nm": 2.8, "1000 T nm": 65.0}}, "longitudinal_mean": {"r²SCAN": {"100 T nm": 1.3, "1000 T nm": 16.0}, "PBEsol": {"100 T nm": 1.3, "1000 T nm": 16.0}, "LAK": {"100 T nm": 1.3, "1000 T nm": 16.0}, "HSE06": {"100 T nm": 1.3, "1000 T nm": 17.0}, "r²SCAN with spin–orbit coupling": {"100 T nm": 0.95, "1000 T nm": 11.0}}, "in_r²SCAN_at_100_T_nm": {"field along x": {"current along x": 1.0, "current along y": 1.9, "current along z": 5.8}, "field along y": {"current along x": 1.9, "current along y": 1.0, "current along z": 5.8}, "field along z": {"current along x": 2.7, "current along y": 2.7, "current along z": 1.9}}}, "Fermi_surface": {"r²SCAN": {"rho_lambda_1e-16_ohm_m2": {"along a": 15.0, "along c": 49.0, "mean": 19.6}, "mean_speed_1e5_m_s": 6.11, "ballistic_conductance_1e15_S_m2": {"(001)": 0.199, "(100)": 0.451, "(110)": 0.442, "(101)": 0.429, "(111)": 0.429}}, "PBEsol": {"rho_lambda_1e-16_ohm_m2": {"along a": 15.3, "along c": 39.5, "mean": 19.2}, "mean_speed_1e5_m_s": 5.73, "ballistic_conductance_1e15_S_m2": {"(001)": 0.224, "(100)": 0.45, "(110)": 0.437, "(101)": 0.434, "(111)": 0.428}}, "LAK": {"rho_lambda_1e-16_ohm_m2": {"along a": 15.0, "along c": 54.7, "mean": 19.8}, "mean_speed_1e5_m_s": 6.21, "ballistic_conductance_1e15_S_m2": {"(001)": 0.186, "(100)": 0.45, "(110)": 0.442, "(101)": 0.426, "(111)": 0.428}}, "HSE06": {"rho_lambda_1e-16_ohm_m2": {"along a": 15.0, "along c": 54.7, "mean": 19.8}, "mean_speed_1e5_m_s": 7.07, "ballistic_conductance_1e15_S_m2": {"(001)": 0.189, "(100)": 0.451, "(110)": 0.44, "(101)": 0.427, "(111)": 0.425}}, "r²SCAN with spin–orbit coupling": {"rho_lambda_1e-16_ohm_m2": {"along a": 17.4, "along c": 48.7, "mean": 22.2}, "mean_speed_1e5_m_s": 4.97, "ballistic_conductance_1e15_S_m2": {"(001)": 0.188, "(100)": 0.393, "(110)": 0.381, "(101)": 0.376, "(111)": 0.37}}}, "at_0_K": {"Hall_coefficient_1e-10_m3_C": {"r²SCAN": {"equal_mean_free_paths": {"field along a": 5.64, "field along c": 2.76, "mean": 4.68}, "equal_relaxation_times": {"field along a": 6.34, "field along c": -0.944, "mean": 3.92}}}, "largest_change_of_a_component_with_finer_meshes_and_sheets_in_r²SCAN": {"equal_mean_free_paths": {"1e-10_m3_C": 0.047, "percent_of_the_largest_component": 0.8}, "equal_relaxation_times": {"1e-10_m3_C": 0.014, "percent_of_the_largest_component": 0.2}}}, "copper_calculated_likewise": {"Hall_coefficient_at_295_K_1e-10_m3_C": {"with_the_phonons'_scattering": {"r²SCAN": -0.399, "PBEsol": -0.389, "RPBE": -0.477}, "equal_mean_free_paths": {"r²SCAN": -0.357, "PBEsol": -0.358, "LAK": -0.35, "HSE06": -0.375}, "equal_relaxation_times": {"r²SCAN": -0.452, "PBEsol": -0.453, "LAK": -0.444, "HSE06": -0.472}}, "transverse_magnetoresistance_at_100_T_nm_percent": {"r²SCAN": 0.027, "PBEsol": 0.027, "LAK": 0.027, "HSE06": 0.028}}, "structure_in_r²SCAN": {"conventional_cell": {"lengths_A": [4.846, 4.846, 10.8935], "angles_deg": [90.0, 90.0, 90.0]}, "primitive_vectors_A": [[4.846, 0.0, 0.0], [0.0, 4.846, 0.0], [0.0, 0.0, 10.8935]], "fractional_sites": [["Sr", 0.5, 0.0, 0.2355], ["Sr", 0.0, 0.5, 0.7645], ["Pd", 0.0, 0.0, 0.0], ["Pd", 0.5, 0.5, 0.0], ["Pd", 0.5, 0.0, 0.6283], ["Pd", 0.0, 0.5, 0.3717], ["Bi", 0.0, 0.0, 0.5], ["Bi", 0.5, 0.5, 0.5], ["Bi", 0.5, 0.0, 0.876], ["Bi", 0.0, 0.5, 0.124]]}, "notes_on_the_results": {"doubts": ["In HSE06 the program warned of a possible lower state, with a gap or unpaired spins, though true metals can get that warning too. None was searched for.", "For a field along at least one axis, the Hall coefficient's sign depends on the scattering.", "In r²SCAN its ρλ differs 3.3-fold between directions, so a polycrystal's Hall coefficient can lie far from this mean."]}, "run_times": ["r²SCAN relaxation of the crystal, with a search for lower electronic states, in our DFT code (10 atoms): 73 s on 32 vCPUs (AMD EPYC).", "r²SCAN Fermi sheets at 295 K, with their orbits in a magnetic field, in our DFT code, in which at least one calculation stopped for want of memory: 97 s on 16 vCPUs (Intel Xeon).", "r²SCAN Fermi sheets at 295 K, with their orbits in a magnetic field, in our DFT code (10 atoms): 44 s on 16 vCPUs (Intel Xeon).", "r²SCAN Fermi sheets at 0 K, with their orbits in a magnetic field, in our DFT code, 2 runs (10 atoms): 28 to 43 s each on 16 vCPUs (AMD EPYC).", "PBEsol Fermi sheets at 295 K, with their orbits in a magnetic field, in our DFT code, in which at least one calculation stopped for want of memory: 59 s on 16 vCPUs (Intel Xeon).", "PBEsol Fermi sheets at 295 K, with their orbits in a magnetic field, in our DFT code (10 atoms): 29 s on 16 vCPUs (AMD EPYC).", "LAK Fermi sheets at 295 K, with their orbits in a magnetic field, in our DFT code, in which at least one calculation stopped for want of memory: 89 s on 16 vCPUs (Intel Xeon).", "LAK Fermi sheets at 295 K, with their orbits in a magnetic field, in our DFT code (10 atoms): 80 s on 16 vCPUs (Intel Xeon).", "HSE06 Fermi sheets at 295 K, with their orbits in a magnetic field, in our DFT code, in which at least one calculation stopped for want of memory: 215 s on 16 vCPUs (Intel Xeon).", "HSE06 Fermi sheets at 295 K, with their orbits in a magnetic field, in our DFT code (10 atoms): 66 s on 16 vCPUs (Intel Xeon).", "r²SCAN with spin–orbit coupling Fermi sheets at 295 K, with their orbits in a magnetic field, in our DFT code (10 atoms): 196 s on 16 vCPUs (AMD EPYC).", "r²SCAN Fermi sheets at 295 K, for the sum over their triangles, in our DFT code (10 atoms): 284 s on 16 vCPUs (Intel Xeon).", "PBEsol Fermi sheets at 295 K, for the sum over their triangles, in our DFT code (10 atoms): 177 s on 16 vCPUs (Intel Xeon).", "LAK Fermi sheets at 295 K, for the sum over their triangles, in our DFT code (10 atoms): 215 s on 16 vCPUs (AMD EPYC 9755).", "HSE06 Fermi sheets at 295 K, for the sum over their triangles, in our DFT code (10 atoms): 298 s on 16 vCPUs (AMD EPYC)."]}